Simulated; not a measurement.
{"formula": "Zr2Se", "space_group": "Pnnm", "property": "surface energy and work function", "of": {"face": "(0 1 0)", "termination": "Zr, with ZrSe at 0.66 Å beneath it as cut"}, "method": {"name": "r²SCAN on a slab", "program": "dft", "known_error": "In our r²SCAN tests, work functions were 0.2 eV too low on average and up to 0.7 (37 faces of 16 crystals), and five elements' mean surface energies within 21% of measurement; compounds' are untested."}, "notes": ["The surface stress is rough: in our test on one face of a metal, it went from 0.8 to 1.9 N/m with the mesh and the thickness.", "The cut parts a slightly buckled plane of atoms, and a face that ends in the whole plane can have very different values.", "The cut breaks 26.1 Zr–Se (2.74 to 2.95 Å) and 21.7 Zr–Zr (3.22 to 3.75 Å) bonds per nm², for the two new faces together.", "The slab is bare and stoichiometric. A learned potential (PET-OMat) chose its cut and starting positions, from which r²SCAN relaxed it. A reconstruction may have been missed, and no other thickness was tried."], "caution": "The crystal's structure or ground state is in some doubt; see the notes after the results.", "values": {"surface_energy_J_per_m2": 1.37, "work_function_eV": 3.84, "tensile_surface_stress_averaged_over_directions_N_per_m": 0.9, "outer_atoms_move_out_from_slab_middle_A": {"Zr": -0.38}}, "structure": {"cell": {"a": 12.695, "b": 15.857, "c": 3.624}, "sites": [["Zr", "4g", 0.0322, 0.1105, 0], ["Zr", "4g", 0.0843, 0.5805, 0], ["Zr", "4g", 0.3002, 0.7038, 0], ["Zr", "4g", 0.3509, 0.4767, 0], ["Zr", "4g", 0.378, 0.9236, 0], ["Zr", "4g", 0.4213, 0.247, 0], ["Se", "4g", 0.078, 0.293, 0], ["Se", "4g", 0.1833, 0.8491, 0], ["Se", "4g", 0.2534, 0.0801, 0]], "relaxed_in": "r²SCAN", "starting_structure": "a measured one from the Crystallography Open Database", "slab": {"atoms": 36, "thickness_A": 15.9, "surface_cell": {"a": 3.62, "b": 12.7, "gamma": 90.0}}}, "ground_state": {"method": "r²SCAN", "program": "dft", "energy_above_hull_meV_per_atom": 0, "magnetic_order": "none"}, "notes_on_the_results": {"notes": ["Another cut of this face gives 1.39 J/m².", "The remaining notes are on the crystal's structure and ground state.", "Learned potentials relaxed some other structures of this formula and put them higher, and DFT didn't calculate them, so one may still be lower."]}, "run_times": {"this_property": ["The learned potential PET-OMat, first guess at the structure, which DFT may not use (36 atoms): 7 s on 4 vCPUs (AMD EPYC).", "The learned potential PET-OMat, screening and relaxations of candidate slabs, 4 runs: from 39 s (at most 112 atoms, 1 face) to 4.1 min (at most 112 atoms, 11 faces) on 16 vCPUs, summing to 7.0 min.", "r²SCAN relaxation in a fixed cell, 5 runs (cell with vacuum): from 92 s (36 atoms, 30 k-points, 6 steps) to 7.5 min (72 atoms, 20 k-points, 8 steps) on 16 vCPUs (AMD EPYC), summing to 20 min.", "r²SCAN single point, 8 runs: from 64 s (36 atoms, 315 k-points) to 4.7 min (72 atoms, 45 k-points, cell with vacuum) on 16 vCPUs (AMD EPYC), summing to 19 min.", "Together these used 12 vCPU-hours.", "These runs were for 5 cuts of its faces together."]}}